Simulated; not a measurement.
{"formula": "Se2S", "space_group": "C2", "property": "relaxed structure and formation energy", "method": {"name": "r²SCAN+rVV10", "program": "dft", "known_error": "On crystals of molecules or chains in our tests, it missed measured formation enthalpies by 0.07 eV per atom and volumes by 3% on average. Its competing phases and elements may have used one too. Put on one zero, their energies agreed within 0.13 meV per atom in nine of ten, but about one magnetic run in fifty ended in another state."}, "notes": ["DFT took every step of the relaxation. No distortion of lower symmetry was looked for, except any that an order of spins or orbitals brings, so the crystal may be unstable against one.", "The hull is built from a list of measured and predicted phases of these elements, in the same method. Most of those were relaxed by a learned potential and then loosely by DFT, which in a few left the potential's cell as it was.", "The formation energy is relative to trigonal Se and orthorhombic S₈.", "Our list of phases has no other structure of this formula, so none was compared.", "The gap in r²SCAN+rVV10 is typically 20 to 30% too narrow, by our tests."], "values": {"formation_energy_eV_per_atom": 0.035, "energy_above_hull_meV_per_atom": 35, "cohesive_energy_eV_per_atom": 2.79, "band_gap_eV": 1.45, "gap_is_direct": false, "least_direct_gap_eV": 1.63, "density_g_per_cm3": 4.04, "volume_Å3_per_atom": 26.05, "magnetic_order": "none", "dimensions_of_bonding": 1, "is_polar": true, "nearest_neighbours_Å": {"Se–S": 2.24}, "neighbours": {"Se": "1 S at 2.24 Å and 1 Se at 2.39 Å (S–Se–Se 104°)", "S": "2 Se at 2.24 Å (105° apart)"}, "lowest_mixture_of_other_formulas": [{"formula": "Se", "share_of_atoms": 0.667}, {"formula": "S", "share_of_atoms": 0.333}], "energy_above_that_mixture_meV_per_atom": 35}, "structure": {"cell": {"a": 7.286, "b": 4.447, "c": 4.825, "beta": 90.69}, "sites": [["Se", "4c", 0.1148, 0, 0.3256], ["S", "2a", 0, 0.3068, 0]], "relaxed_in": "r²SCAN+rVV10", "before_relaxation": {"source": "a calculated one from the Alexandria database", "space_group": "P1", "cell": {"a": 4.34, "b": 4.815, "c": 5.784, "alpha": 109.74, "beta": 110.86, "gamma": 90.28}, "sites": [["Se", "1a", 0, 0, 0], ["Se", "1a", 0.2501, 0.5791, 0.8286], ["S", "1a", 0.8579, 0.1869, 0.6778]]}}, "notes_on_the_results": {"notes": ["The crystal's relaxation began in space group P1 with 3 atoms in the primitive cell, and ended within 0.03 Å of the higher symmetry of space group C2.", "The strongest bonds, judged by their lengths, form chains, and the shortest contact between those is Se–S at 3.34 Å.", "No moments survive from a start with parallel spins.", "The band gap is indirect, from the zone-boundary point k = (1, 0, −0.5) to a point near k = (0, 0.66, 0.5). The least direct gap lies at a point near k = (1, 0.29, −0.5). Here k is in the reciprocal axes of the conventional cell."]}, "run_times": {"relaxation_and_ground_state": ["The learned potential PET-MAD, first guess at the structure, which DFT may not use (3 atoms): 23 s on 4 vCPUs (AMD EPYC).", "r²SCAN+rVV10 single point, 2 runs (3 atoms, spin-polarised): 14 s (120 k-points) and 15 s (96 k-points) on 4 vCPUs (AMD EPYC).", "r²SCAN+rVV10 relaxation, 5 runs (3 atoms): from 14 s (80 k-points, 7 steps) to 20 s (64 k-points, 16 steps) on 4 vCPUs (AMD EPYC), summing to 84 s.", "r²SCAN+rVV10 relaxation, 2 runs (3 atoms, 504 k-points): 17 s (7 steps) and 19 s (8 steps) on 16 vCPUs (AMD EPYC).", "r²SCAN+rVV10 single point with band energies, 3 runs (3 atoms, 120 k-points): from 7 s (bands at 60 k-points) to 18 s (bands at 386 k-points) on 4 vCPUs (AMD EPYC), summing to 34 s.", "Together these used 21 vCPU-minutes."]}}